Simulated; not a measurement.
{"formula": "CaLa2Ga2", "space_group": "P4/mbm", "property": "magnetic ground state among collinear orders", "method": {"name": "r²SCAN", "program": "dft", "known_error": "On metals with no moment on V to Ni or in an f shell in our tests, it told rightly whether a magnet has a net moment or is an antiferromagnet in 4 of 7, gave moments to 7 of 18 that have no magnetic order, and made weak magnets' moments several times too large. Its competing phases and elements may have used any of our builds. Put on one zero, their energies agreed within 0.13 meV per atom in nine of ten, but about one magnetic run in fifty ended in another state."}, "notes": ["The moments are spins alone, and a site's is that within a sphere whose radius is about 0.4 of its atom's shortest bond.", "r²SCAN can give a metal moments that are too large, or that the real one lacks, and can choose the wrong order."], "caution": "Some of these results are doubtful; see the notes after them.", "values": {"magnetic_order": "ferromagnetic", "kind_of_order_is_decided_in_this_method": false, "net_moment_μB_per_formula_unit": 1.07, "magnetisation_T": 0.084, "site_moments_μB": {"Ca": 0.1, "La": 0.12}, "spin_polarisation_at_fermi_level_percent": -9, "list_of_orders": [{"order": "parallel spins", "energy_meV_per_magnetic_atom": 0}, {"order": "no moments", "energy_meV_per_magnetic_atom": 36}]}, "structure": {"cell": {"a": 8.153, "c": 4.476}, "sites": [["Ca", "2a", 0, 0, 0], ["La", "4h", 0.1725, 0.6725, 0.5], ["Ga", "4g", 0.3845, 0.8845, 0]], "relaxed_in": "r²SCAN", "starting_structure": "a calculated one from the Alexandria database"}, "ground_state": {"method": "r²SCAN", "program": "dft", "energy_above_hull_meV_per_atom": 41}, "notes_on_the_results": {"notes": ["By their coarse meshes of k-points, the list's energies can be several meV off.", "The polarisation is averaged over about 0.1 eV, and is negative since it favours the minority spin.", "The magnetic order is undecided, since a rougher run with opposed spins, which are slight within the atomic spheres, ended near or below parallel spins and wasn't followed up. The values are for the lowest of the other states.", "No state is clearly lower than this one, of those found from seven collinear starts. The list's distances and energies, per La, are from rougher runs with fewer k-points, on the structure relaxed from parallel spins. With the two compared states relaxed and with the full k-points, the best other state lies 29 meV per La higher. Most of the moment lies outside the spheres of the atoms that count as magnetic, so these energies aren't couplings between those atoms' spins. One rougher run, whose opposed spins are slight within the atomic spheres, ended 1.4 meV per La below parallel spins, and isn't counted among the other states. So parallel spins may lead by less or not at all."]}}